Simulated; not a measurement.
{"material": "amorphous SiO₂/largely crystalline HfO₂ with an oxide layer of 75% Ti and 25% Sn", "family": "dipole layers between amorphous silica and largely crystalline hafnia", "design": {"dopant": "Sn", "codopant": "Ti", "share": 75}, "added_cations_1e14_per_cm2": {"Sn": 1.81, "Ti": 5.44}, "method": "Learned potentials made this structure. NEP89 quenched the two films, and PET-MAD relaxed them, and then, with every mass set to 25 u, melted the middle of the stack at 5000 K, held it at 3200 K for 4.5 ps, cooled it to 1400 K in 9 ps and then to 100 K, and relaxed it. r²SCAN at 500 eV (PAW, Γ point, dipole correction) then relaxed it for up to 12 steps, towards 0.12 eV/Å. Atoms tagged 0 stayed where the potentials put them, and those tagged 2 moved as one body. The undoped stacks' and crystalline oxides' values were calculated beforehand in the DFT code, with the same PAW files. A threshold shift is the vacuum step of a blank, which is the same stack with a layer of HfO₂, less this stack's.", "check_against_measurements": "This method missed its check: for six elements, differences between mean shifts were 0.32 V off, where 0.25 was allowed and predicting no change gives 0.44. That supports a large change's direction, and not its size. The other quantities are unchecked. No measured shift was compared for Sn. Measured with Ti alone, in other stacks: about +0.25 V for 1 nm of its oxide (Maeng et al., Applied Physics Letters 96, 082905, 2010).", "limits": "There is no silicon channel, gate metal or fixed charge, and the layer was put at the interface by hand. The potentials have no explicit long-range electrostatics. PET-MAD's energies favour large dipoles more than r²SCAN's do, so it probably exaggerates differences between layers. The slab's free faces can set its gap. The melt's height is fixed by an assumed volume for each oxide, which the added thickness mostly repeats.", "note": "This is one small glass. Its step scatters from glass to glass by 0.6 to 1.2 V, depending on the layer, so only the mean of many is a prediction. A state's shares are as the DFT code divides it among the atoms, and another division would give other shares.", "zero_of_the_shifts": "The blank only adds HfO₂ to HfO₂, which should shift nothing, yet its vacuum step lies 0.26 ± 0.05 V from that of the stack with no layer, for an unknown cause. So the zero of these shifts is unsure by about that much, and those from the blank were mostly more negative than the measured ones. This layer's mean shift is negative from the blank and positive from the stack with no layer, so the calculation doesn't show which way it moves a threshold.", "threshold_shift_of_all_cells_V": {"mean": -0.15, "standard_error": 0.065, "cells": 123, "mean_from_the_stack_with_no_layer": 0.126}, "left_out_of_the_mean_because": "the gap was under 0.2 eV", "r2SCAN": {"vacuum_step_hafnia_less_silica_eV": -1.626, "slab_gap_eV": 0.027, "highest_filled_state_shares": {"O": 0.92, "Si": 0.02, "Hf": 0.02, "Ti": 0.01, "Sn": 0.03}, "lowest_empty_state_shares": {"O": 0.92, "Si": 0.01, "Hf": 0.02, "Ti": 0.02, "Sn": 0.03}, "threshold_shift_V": 0.331, "largest_force_left_eV_per_angstrom": 0.111, "dopants": {"Sn": {"effective_coordination_number": 3.9, "oxygen_bond_angstrom": 2.108, "share_of_its_oxygens_on_Si": 0.0, "share_of_its_oxygens_on_Hf": 0.75}, "Ti": {"effective_coordination_number": 4.91, "oxygen_bond_angstrom": 1.895, "share_of_its_oxygens_on_Si": 0.42, "share_of_its_oxygens_on_Hf": 0.5}}, "Si_O_Si_bridges": 42, "oxygens_on_one_Si": 13, "O_O_bonds": 0}, "structure_from_the_learned_potentials": {"cell_angstrom": [10.5, 10.5, 29.0], "elements": "O O Si O O O O Si O O O Si O O O Si O Si Si O O O O O O O Si O Si Si O O O Si O O Si O Si O Si O O O O Si O O Si O Si O O O O Si O O Si O O Si Si O O Si Si O Si Si O O O O Hf O O O O O O O O O Hf Hf O Hf Hf O O Hf O Hf O O O Hf O Hf Hf O O O O O O Hf Hf O O O Hf Hf O O Hf O Hf O O Hf O O O Hf O O O O Hf Hf O Hf O O O Hf O O O O Hf Hf Ti Ti O O O O O Ti O O Sn O Ti O O O O Ti O O Sn Ti O O", "tags": "100010011000011001001011001001101010111110011001111100111000010011110011221211122212221211122112112121212221221112121211222212211112221121112121111111111111111111111111", "positions_angstrom": [[6.503, 9.008, 9.894], [10.329, 9.98, 5.444], [3.38, 1.358, 6.147], [6.757, 5.049, 8.34], [0.651, 9.451, 10.019], [6.169, 8.656, 5.643], [4.841, 9.188, 7.826], [1.469, 8.602, 16.575], [1.145, 4.619, 14.443], [3.032, 5.545, 5.218], [8.821, 7.913, 5.519], [7.364, 7.682, 6.187], [7.902, 3.769, 6.372], [8.549, 7.274, 10.156], [3.086, 2.211, 10.363], [0.332, 0.782, 6.262], [10.494, 8.426, 7.552], [4.149, 2.054, 9.166], [10.331, 9.633, 8.641], [9.469, 2.91, 8.368], [7.657, 2.127, 11.593], [4.723, 3.605, 8.968], [3.067, 6.89, 12.004], [5.052, 0.716, 9.564], [10.488, 4.592, 6.663], [1.016, 7.548, 5.253], [10.04, 3.78, 9.69], [3.54, 8.05, 5.881], [9.413, 3.357, 6.807], [4.371, 7.297, 11.08], [2.941, 6.305, 14.499], [0.295, 0.471, 7.865], [10.211, 2.541, 10.725], [10.304, 8.426, 5.922], [4.827, 6.142, 9.995], [1.853, 0.997, 5.826], [0.12, 9.487, 11.58], [0.93, 7.116, 16.468], [3.486, 2.624, 11.886], [6.868, 4.099, 13.319], [9.246, 1.786, 11.795], [9.912, 2.078, 5.94], [6.963, 6.157, 5.883], [6.553, 4.366, 10.777], [0.913, 4.498, 9.124], [3.625, 4.202, 5.984], [1.872, 6.428, 7.384], [9.989, 8.05, 11.954], [7.849, 8.39, 9.258], [4.05, 8.693, 10.278], [5.678, 4.815, 9.528], [9.491, 0.187, 11.732], [3.558, 1.579, 7.754], [3.666, 2.724, 5.295], [3.522, 0.722, 15.578], [5.086, 9.587, 9.382], [9.015, 4.6, 14.698], [4.324, 0.111, 5.68], [2.386, 6.914, 5.9], [5.187, 4.408, 6.352], [7.48, 7.823, 7.786], [9.454, 6.457, 11.354], [4.714, 9.126, 6.224], [2.556, 3.998, 7.208], [9.275, 4.992, 10.42], [7.846, 5.282, 13.842], [6.574, 3.279, 11.957], [2.81, 4.05, 12.224], [6.7, 4.818, 6.729], [1.29, 4.928, 7.62], [8.41, 6.191, 12.619], [8.771, 9.706, 9.018], [6.367, 5.71, 23.717], [1.117, 8.464, 21.957], [0.91, 0.23, 19.593], [1.109, 5.736, 21.765], [3.14, 3.674, 16.141], [0.799, 4.548, 17.789], [0.495, 9.451, 17.716], [4.621, 8.466, 21.945], [4.619, 0.491, 21.76], [6.367, 0.46, 23.713], [7.142, 6.383, 14.808], [2.864, 5.712, 23.711], [9.87, 9.584, 22.254], [8.115, 1.747, 23.35], [2.786, 4.632, 20.197], [8.116, 6.996, 23.347], [0.255, 0.775, 16.213], [8.246, 1.967, 17.917], [1.042, 1.5, 18.008], [4.617, 1.749, 23.344], [4.616, 3.215, 21.954], [4.483, 5.457, 19.329], [6.447, 4.804, 20.038], [9.867, 8.149, 23.782], [3.034, 1.444, 12.855], [7.962, 0.746, 19.709], [6.365, 8.151, 23.769], [6.594, 3.361, 18.299], [4.617, 7.001, 23.338], [1.1, 1.573, 14.64], [6.365, 2.901, 23.778], [6.65, 2.145, 19.856], [1.113, 3.212, 21.954], [9.864, 5.707, 23.717], [8.123, 8.461, 21.957], [9.149, 8.43, 18.183], [9.862, 4.331, 22.247], [9.863, 2.899, 23.775], [6.148, 2.252, 16.56], [10.024, 4.46, 20.085], [8.322, 5.737, 19.677], [2.863, 4.332, 22.247], [9.755, 9.623, 20.022], [2.87, 8.15, 23.768], [2.142, 5.339, 16.245], [9.87, 0.458, 23.726], [9.955, 3.089, 18.358], [2.826, 6.003, 18.079], [2.864, 2.9, 23.774], [2.87, 9.583, 22.243], [8.122, 0.485, 21.769], [4.618, 5.736, 21.762], [5.525, 8.63, 17.524], [1.115, 1.747, 23.346], [2.871, 0.459, 23.711], [4.543, 0.351, 17.817], [4.558, 3.343, 18.494], [9.882, 1.694, 19.89], [4.659, 9.319, 19.249], [6.367, 4.332, 22.248], [8.113, 3.208, 21.954], [1.114, 6.998, 23.346], [2.714, 9.82, 20.015], [8.433, 7.966, 16.361], [8.114, 5.735, 21.765], [1.241, 5.652, 19.388], [8.364, 4.481, 18.139], [6.392, 9.793, 20.156], [1.112, 0.489, 21.765], [4.498, 7.38, 19.567], [6.373, 9.584, 22.243], [6.506, 7.057, 16.773], [2.269, 0.244, 13.909], [4.485, 9.59, 16.09], [1.312, 9.892, 12.594], [6.274, 10.166, 15.525], [5.102, 2.645, 12.029], [9.59, 2.416, 13.23], [8.888, 0.412, 15.605], [4.137, 7.588, 13.809], [10.096, 2.757, 16.294], [0.466, 5.828, 11.964], [4.104, 2.144, 16.912], [2.998, 8.768, 16.995], [1.956, 5.514, 12.864], [1.123, 9.605, 15.33], [10.089, 6.938, 19.268], [7.918, 10.054, 18.01], [5.135, 7.727, 15.326], [10.323, 3.351, 14.58], [3.564, 9.258, 14.159], [5.365, 7.551, 12.365], [8.051, 8.393, 14.27], [7.37, 0.676, 16.526], [5.766, 5.432, 17.578], [7.553, 7.273, 18.696]]}, "structure_after_r2SCAN": {"cell_angstrom": [10.5, 10.5, 29.0], "elements": "O O Si O O O O Si O O O Si O O O Si O Si Si O O O O O O O Si O Si Si O O O Si O O Si O Si O Si O O O O Si O O Si O Si O O O O Si O O Si O O Si Si O O Si Si O Si Si O O O O Hf O O O O O O O O O Hf Hf O Hf Hf O O Hf O Hf O O O Hf O Hf Hf O O O O O O Hf Hf O O O Hf Hf O O Hf O Hf O O Hf O O O Hf O O O O Hf Hf O Hf O O O Hf O O O O Hf Hf Ti Ti O O O O O Ti O O Sn O Ti O O O O Ti O O Sn Ti O O", "tags": "100010011000011001001011001001101010111110011001111100111000010011110011221211122212221211122112112121212221221112121211222212211112221121112121111111111111111111111111", "positions_angstrom": [[6.482, 8.986, 9.908], [10.329, 9.98, 5.444], [3.38, 1.358, 6.147], [6.757, 5.049, 8.34], [0.684, 9.412, 9.989], [6.169, 8.656, 5.643], [4.841, 9.188, 7.826], [1.342, 8.383, 16.451], [1.138, 4.404, 14.383], [3.032, 5.545, 5.218], [8.821, 7.913, 5.519], [7.364, 7.682, 6.187], [7.902, 3.769, 6.372], [8.497, 7.217, 10.154], [3.075, 2.164, 10.337], [0.332, 0.782, 6.262], [10.494, 8.426, 7.552], [4.163, 2.043, 9.151], [10.331, 9.633, 8.641], [9.469, 2.91, 8.368], [7.654, 2.051, 11.426], [4.723, 3.605, 8.968], [3.017, 6.764, 11.926], [5.062, 0.705, 9.566], [10.488, 4.592, 6.663], [1.016, 7.548, 5.253], [10.06, 3.746, 9.672], [3.54, 8.05, 5.881], [9.413, 3.357, 6.807], [4.317, 7.248, 11.021], [2.844, 6.152, 14.416], [0.295, 0.471, 7.865], [10.236, 2.521, 10.724], [10.304, 8.426, 5.922], [4.812, 6.134, 9.932], [1.853, 0.997, 5.826], [0.127, 9.426, 11.523], [0.812, 6.891, 16.369], [3.498, 2.511, 11.862], [6.956, 3.89, 13.287], [9.224, 1.717, 11.714], [9.912, 2.078, 5.94], [6.963, 6.157, 5.883], [6.514, 4.359, 10.794], [0.909, 4.506, 9.132], [3.625, 4.202, 5.984], [1.872, 6.428, 7.384], [9.945, 7.983, 11.857], [7.819, 8.378, 9.256], [4.019, 8.674, 10.272], [5.674, 4.806, 9.515], [9.509, 0.122, 11.687], [3.558, 1.579, 7.754], [3.666, 2.724, 5.295], [3.437, 0.491, 15.533], [5.067, 9.576, 9.382], [9.041, 4.575, 14.662], [4.324, 0.111, 5.68], [2.386, 6.914, 5.9], [5.187, 4.408, 6.352], [7.48, 7.823, 7.786], [9.376, 6.387, 11.376], [4.714, 9.126, 6.224], [2.556, 3.998, 7.208], [9.252, 4.943, 10.42], [7.799, 5.179, 13.819], [6.581, 3.188, 11.889], [2.812, 3.935, 12.231], [6.7, 4.818, 6.729], [1.29, 4.928, 7.62], [8.318, 6.105, 12.599], [8.78, 9.674, 9.071], [6.276, 5.431, 23.595], [1.026, 8.185, 21.835], [0.822, -0.012, 19.471], [1.018, 5.457, 21.643], [3.089, 3.489, 16.097], [0.717, 4.324, 17.666], [0.382, 9.232, 17.585], [4.53, 8.187, 21.823], [4.528, 0.212, 21.638], [6.276, 0.181, 23.591], [6.922, 6.056, 14.83], [2.773, 5.432, 23.589], [9.778, 9.305, 22.132], [8.024, 1.468, 23.228], [2.68, 4.356, 20.077], [8.025, 6.717, 23.225], [0.183, 0.562, 16.095], [8.144, 1.747, 17.784], [1.017, 1.261, 17.869], [4.526, 1.47, 23.222], [4.524, 2.935, 21.832], [4.382, 5.177, 19.263], [6.353, 4.541, 19.919], [9.776, 7.87, 23.66], [3.062, 1.312, 12.821], [7.872, 0.519, 19.616], [6.274, 7.872, 23.647], [6.502, 3.142, 18.172], [4.526, 6.722, 23.216], [1.072, 1.376, 14.574], [6.274, 2.622, 23.656], [6.536, 1.901, 19.717], [1.022, 2.933, 21.832], [9.773, 5.428, 23.595], [8.032, 8.182, 21.835], [9.052, 8.194, 18.114], [9.771, 4.052, 22.125], [9.772, 2.62, 23.653], [6.001, 1.986, 16.478], [9.934, 4.199, 19.96], [8.229, 5.487, 19.568], [2.772, 4.053, 22.125], [9.665, 9.368, 19.89], [2.779, 7.871, 23.646], [2.052, 5.159, 16.177], [9.779, 0.179, 23.604], [9.87, 2.869, 18.233], [2.741, 5.796, 18.019], [2.773, 2.621, 23.652], [2.779, 9.304, 22.121], [8.031, 0.206, 21.647], [4.527, 5.457, 21.64], [5.42, 8.401, 17.488], [1.024, 1.468, 23.224], [2.78, 0.18, 23.589], [4.459, 0.099, 17.736], [4.442, 3.085, 18.436], [9.802, 1.44, 19.731], [4.577, 9.139, 19.214], [6.276, 4.053, 22.126], [8.022, 2.928, 21.832], [1.023, 6.719, 23.224], [2.616, 9.561, 19.898], [8.303, 7.824, 16.262], [8.023, 5.456, 21.643], [1.127, 5.398, 19.317], [8.276, 4.242, 18.023], [6.341, 9.545, 20.046], [1.021, 0.21, 21.643], [4.469, 7.148, 19.44], [6.282, 9.304, 22.121], [6.412, 6.769, 16.662], [2.276, 0.1, 13.858], [4.367, 9.326, 16.064], [1.324, 9.726, 12.539], [6.267, 9.854, 15.431], [5.109, 2.553, 11.991], [9.496, 2.289, 13.193], [8.772, 0.133, 15.472], [4.101, 7.422, 13.747], [9.954, 2.504, 16.179], [0.386, 5.788, 11.997], [3.953, 1.905, 16.866], [2.874, 8.538, 16.888], [1.943, 5.389, 12.839], [1.032, 9.387, 15.204], [9.989, 6.686, 19.169], [7.815, 9.842, 17.914], [4.976, 7.5, 15.34], [10.228, 3.234, 14.52], [3.553, 9.091, 14.096], [5.302, 7.448, 12.323], [7.925, 8.766, 14.424], [7.263, 0.488, 16.497], [5.657, 5.16, 17.503], [7.475, 7.01, 18.566]]}, "run_times": ["melt and quench of 2 cells with the learned potential PET-MAD, 64 runs (168 atoms): 2,200 to 5,316 s each on 4 vCPUs (AMD EPYC, Intel Xeon).", "r²SCAN relaxation, 128 runs (168 atoms): 105 to 1,274 s each on 16 vCPUs (AMD EPYC, Intel Xeon).", "HSE06 single point, 4 runs (168 atoms): 670 to 1,073 s each on 16 vCPUs (AMD EPYC, Intel Xeon)."]}